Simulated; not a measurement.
{"formula": "Li2Mg2TeO6", "space_group": "C2/m", "property": "effective masses", "method": {"name": "r²SCAN without spin–orbit coupling or phonons, as the bare bands' conductivity masses, averaged over each edge's carriers at 300 K", "program": "The DFT code and BoltzTraP2 26.3.1", "known_error": "In our tests against HSE06 with spin–orbit coupling, r²SCAN's mean masses were 8% off for the electrons of 12 semiconductors and 13% off for the holes of nine, which were mostly too light."}, "notes": ["A carrier's mass is the harmonic mean over directions.", "The distance to the next band is the least at one k-point, among the states within 0.1 eV of the edge.", "Coordinates of k are in the reciprocal axes of the conventional cell.", "The remaining notes are on the crystal's structure and ground state.", "The gap in r²SCAN is typically 20 to 30% too narrow, by our tests."], "values": {"electron_mass_mₑ": 0.6, "electron_masses_by_direction_mₑ": {"along b": 0.53, "at 5° from a": 0.57, "at 5° from the normal to the ab plane": 0.72}, "electron_density_of_states_mass_mₑ": 0.59, "effective_density_of_conduction_states_at_300_K_per_cm3": 1.1e+19, "conduction_bottom_at": "Γ", "distance_to_the_next_conduction_band_eV": 3.53, "hole_mass_mₑ": 2.6, "hole_masses_by_direction_mₑ": {"at 6° from [101]": 1.4, "along b": 3.3, "at 8° from [10−1]": 9.4}, "hole_density_of_states_mass_mₑ": 3.3, "effective_density_of_valence_states_at_300_K_per_cm3": 1.5e+20, "valence_top_at": "zone-boundary point k = (0, 1, 0)", "distance_to_the_next_valence_band_eV": 0.43}, "structure": {"cell": {"a": 5.275, "b": 8.904, "c": 5.182, "beta": 109.65}, "sites": [["Li", "4g", 0, 0.1714, 0], ["Mg", "4h", 0, 0.3367, 0.5], ["Te", "2c", 0, 0, 0.5], ["O", "4i", 0.2328, 0, 0.2843], ["O", "8j", 0.2186, 0.16, 0.7195]], "relaxed_in": "r²SCAN", "starting_structure": "a calculated one, made by putting other elements into a structure from the Materials Project or the Crystallography Open Database and relaxing it with the learned potential PET-OMat"}, "ground_state": {"method": "r²SCAN", "program": "dft", "energy_above_hull_meV_per_atom": 52, "magnetic_order": "none"}, "run_times": {"this_property": ["r²SCAN single point with band energies, 2 runs (11 atoms, 84 k-points): 9 s (bands at 110 k-points) and 10 s (bands at 150 k-points) on 4 vCPUs (Intel Xeon).", "r²SCAN single point with band energies, 3 runs (11 atoms, 84 k-points): from 6 s (bands at 299 k-points) to 10 s (bands at 320 k-points) on 16 vCPUs, summing to 24 s.", "BoltzTraP2, band interpolation and Boltzmann transport (11 atoms, 3 bands, 519 irreducible k-points): 17 s on 4 vCPUs (Intel Xeon).", "Together these used 8.8 vCPU-minutes."]}}